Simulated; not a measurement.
{"formula": "MgRhF6", "space_group": "R-3", "property": "phonon spectrum", "method": {"name": "harmonic phonons by finite displacements in r²SCAN", "program": "The DFT code for the forces and phonopy 4.13 for the interpolation, with our own scripts for the force constants and sums", "known_error": "In our tests of r²SCAN on magnetic insulators, mostly with a U, the highest optical frequency at Γ, without any longitudinal shift, was typically 1% from the measured one and at worst 35% (17 crystals), and the entropy, which lacks the spins' part, up to 22% too low (4)."}, "notes": ["The force constants are from frozen waves at 4 distinct wavevectors, on a superlattice that is at least 9 Å across.", "The LO–TO splitting is from Born charges and ε∞ found by perturbation theory with PBEsol+U, on the crystal as relaxed in PBEsol+U, with a U of 3.5 eV on Rh, so the longitudinal modes and the highest frequency are less sure than the rest.", "The optical frequencies at Γ are without the shift of the longitudinal modes.", "On a superlattice under 10 Å across the displacements may be off by 5% or more, since it has few of the long waves on which they rest.", "The sums over the modes are given whether or not the crystal survives to each temperature, and leave out anharmonicity, thermal expansion and the spins' part.", "An instability between the calculated wavevectors could be missed, as could a weak one to a uniform strain.", "The Debye temperature is that of a Debye spectrum with the same mean frequency, and can lie far from the usual one, which rests on the sound waves.", "The dispersion's lines are in the reciprocal axes of the conventional cell, and run from Γ up to the wave that doubles the primitive cell. A point with * is interpolated, which is least sure for the lowest branches, and can make a real mode imaginary. At ζ = 0 the longitudinal modes have their shift for that direction. On a superlattice under 10 Å across, a low mode with * can be off by half or more, as one was in our test of HfVGe.", "Wavevectors q are in the reciprocal axes of the conventional cell.", "The remaining notes are on the crystal's structure and ground state.", "r²SCAN can choose the wrong magnetic order, or give one to a crystal that really has none."], "caution": "The crystal's structure or ground state is in some doubt; see the notes after the results.", "structure": {"cell": {"a": 4.995, "c": 13.551}, "sites": [["Mg", "3a", 0, 0, 0], ["Rh", "3b", 0, 0, 0.5], ["F", "18f", 0.0089, 0.3706, 0.2491]], "relaxed_in": "r²SCAN", "starting_structure": "a calculated one from the Materials Project"}, "values": {"has_imaginary_modes": false, "highest_frequency_cm-1": 676, "optical_frequencies_at_gamma_cm-1": [135, 135, 198, 198, 213, 252, 260, 264, 274, 274, 275, 275, 391, 393, 393, 418, 418, 584, 584, 584, 629], "highest_longitudinal_frequency_at_gamma_cm-1": 676, "frequencies_at_zone_boundary_cm-1": {"q = (0, 1/2, 1)": [77, 81, 119, 131, 141, 179, 209, 218, 223, 226, 248, 253, 267, 274, 284, 382, 393, 401, 411, 531, 589, 597, 600, 615], "q = (0, 0, 3/2)": [105, 105, 109, 109, 147, 162, 215, 215, 222, 222, 227, 264, 325, 328, 328, 345, 345, 392, 418, 418, 570, 570, 614, 676], "q = (1/2, 0, 1/2)": [106, 110, 115, 116, 126, 144, 201, 206, 221, 239, 240, 276, 299, 323, 346, 351, 351, 372, 422, 474, 570, 576, 625, 664]}, "dispersion_cm-1": {"(ζ, 0, 0)": {"ζ = 0": [0, 0, 0, 135, 135, 198, 206, 213, 252, 260, 264, 274, 274, 275, 291, 391, 393, 417, 417, 421, 584, 584, 629, 674], "ζ = 3/8*": [78, 82, 120, 123, 129, 163, 206, 210, 223, 239, 254, 270, 283, 297, 327, 364, 380, 393, 423, 451, 579, 587, 621, 661], "ζ = 3/4*": [57, 101, 117, 118, 136, 168, 208, 213, 220, 229, 254, 263, 278, 320, 326, 352, 377, 395, 422, 447, 574, 589, 616, 655], "ζ = 9/8*": [71, 77, 116, 125, 130, 178, 206, 211, 226, 235, 245, 266, 296, 301, 324, 359, 378, 398, 406, 441, 575, 579, 615, 668], "ζ = 3/2": [77, 81, 119, 131, 141, 179, 209, 218, 223, 226, 248, 253, 267, 274, 284, 382, 393, 401, 411, 531, 589, 597, 600, 615]}, "(ζ, ζ, 0)": {"ζ = 0": [0, 0, 0, 135, 135, 198, 206, 213, 252, 260, 264, 274, 274, 275, 291, 391, 393, 417, 417, 421, 584, 584, 629, 674], "ζ = 1/6*": [44, 86, 92, 124, 136, 179, 204, 211, 229, 249, 261, 262, 273, 300, 322, 367, 388, 403, 417, 438, 577, 594, 623, 665], "ζ = 1/4*": [68, 108, 115, 124, 135, 150, 201, 210, 222, 247, 256, 263, 274, 308, 331, 354, 375, 399, 425, 455, 573, 600, 619, 652], "ζ = 1/3*": [86, 97, 113, 129, 136, 152, 202, 211, 220, 243, 255, 261, 272, 296, 313, 367, 380, 395, 422, 482, 577, 602, 616, 634], "ζ = 1/2": [77, 81, 119, 131, 141, 179, 209, 218, 223, 226, 248, 253, 267, 274, 284, 382, 393, 401, 411, 531, 589, 597, 600, 615]}, "(0, 0, ζ)": {"ζ = 0": [0, 0, 0, 135, 135, 198, 198, 213, 260, 261, 274, 274, 275, 275, 281, 393, 393, 417, 417, 422, 584, 584, 629, 676], "ζ = 3/8*": [30, 30, 43, 134, 134, 199, 199, 206, 255, 262, 262, 264, 287, 287, 287, 388, 388, 418, 418, 419, 582, 582, 627, 676], "ζ = 3/4*": [60, 60, 85, 129, 129, 193, 203, 203, 245, 247, 247, 265, 300, 300, 302, 376, 376, 409, 418, 418, 577, 577, 621, 676], "ζ = 9/8*": [86, 86, 120, 120, 123, 178, 209, 209, 232, 232, 233, 264, 315, 315, 318, 358, 358, 398, 418, 418, 572, 572, 616, 676], "ζ = 3/2": [105, 105, 109, 109, 147, 162, 215, 215, 222, 222, 227, 264, 325, 328, 328, 345, 345, 392, 418, 418, 570, 570, 614, 676]}}, "density_of_states": {"bin_width_cm-1": 40, "percent_of_modes": [0, 3, 9, 10, 3, 15, 12, 8, 3, 10, 6, 3, 1, 0, 8, 6, 3]}, "mean_frequency_cm-1": 310, "mean_frequency_by_element_cm-1": {"Mg": 318, "Rh": 284, "F": 313}, "debye_temperature_of_the_mean_frequency_K": 595, "widest_gap_cm-1": 39, "branch_groups": [{"branches": 20, "range_cm-1": [0, 531], "kinetic_energy_percent": {"F": 74, "Mg": 15, "Rh": 11}}, {"branches": 4, "range_cm-1": [570, 676], "kinetic_energy_percent": {"F": 79, "Rh": 19}}], "zero_point_energy_meV_per_atom": 57.7, "vibrational_free_energy_meV_per_atom": {"50 K": 57, "100 K": 56, "200 K": 45, "298 K": 27, "600 K": -68, "1000 K": -250}, "vibrational_entropy_J_per_K_mol_atoms": {"50 K": 1.4, "100 K": 5.5, "200 K": 14.4, "298 K": 21.8, "600 K": 37.3, "1000 K": 49.6}, "isochoric_heat_capacity_J_per_K_mol_atoms": {"50 K": 3.2, "100 K": 9.0, "200 K": 16.7, "298 K": 20.2, "600 K": 23.6, "1000 K": 24.4}, "isochoric_specific_heat_at_298_K_J_per_g_K": 0.671, "mean_on_site_force_constant_N_per_m": {"Mg": 161, "Rh": 763, "F": 142}, "rms_displacement_along_one_axis_at_298_K_Å": {"Mg": 0.096, "Rh": 0.081, "F": 0.115}, "rms_displacement_along_one_axis_at_0_K_Å": {"Mg": 0.053, "Rh": 0.034, "F": 0.063}, "rms_displacement_by_axis_at_298_K_Å": {"Mg": {"c": 0.091, "perpendicular to c": 0.098}, "Rh": {"c": 0.078, "perpendicular to c": 0.083}, "F": {"c": 0.116, "perpendicular to c": 0.114}}}, "ground_state": {"method": "r²SCAN", "program": "dft", "energy_above_hull_meV_per_atom": 0, "magnetic_order": "ferromagnetic", "kind_of_order_is_decided_in_this_method": false}, "notes_on_the_results": {"notes": ["The zone's boundary is listed only where a wave doubles the cell. The softest mode there has 49% of its kinetic energy on Rh, 40% on F and 11% on Mg.", "The forces are those of its calculated ferromagnetic order at 0 K.", "The remaining notes are on the crystal's structure and ground state.", "The magnetic order is undecided, since the lowest states are too close to rank with confidence.", "The gap depends on the order: in r²SCAN and on the same k-points, another state, with opposed spins and no net moment, has a gap that is 0.11 eV wider.", "Without a U, the gap in r²SCAN of a compound with moments on an open d shell can be several times too narrow.", "The ground state leaves out spin–orbit coupling, which is strong on Rh, and can change or remove the moments, and with them the order and any gap."]}, "run_times": {"this_property": ["r²SCAN single point, 43 runs (spin-polarised): from 10 s (8 atoms, 648 k-points) to 84 s (16 atoms, 324 k-points) on 16 vCPUs (AMD EPYC), summing to 38 min.", "PBEsol+U single point, 5 runs (8 atoms, spin-polarised): from 6 s (98 k-points) to 12 s (432 k-points) on 4 vCPUs (AMD EPYC), summing to 36 s.", "PBEsol+U search for the lowest filling of the orbitals, 2 runs (8 atoms, 3×3×3 k-mesh, spin-polarised, light settings): 3 to 15 s each on 4 vCPUs (AMD EPYC).", "PBEsol+U relaxation (8 atoms, 98 k-points, spin-polarised, 7 steps): 12 s on 4 vCPUs (AMD EPYC).", "PBEsol+U single point with band energies (8 atoms, 432 k-points, bands at 247 k-points, spin-polarised): 10 s on 16 vCPUs (AMD EPYC).", "PBEsol+U single point with band energies (8 atoms, 432 k-points, bands at 40 k-points, spin-polarised): 12 s on 4 vCPUs (AMD EPYC).", "PBEsol+U DFPT permittivity and Born charges with their ground state (8 atoms, 6×6×6 k-mesh, 6×6×6 k-mesh for the field's response in a reduced basis, 8×8×8 k-mesh for the sum of the electric susceptibility, spin-polarised): 84 s on 16 vCPUs (AMD EPYC).", "phonopy, phonon spectrum and thermal properties from given force constants (8 atoms): 5 s on 4 vCPUs (AMD EPYC).", "phonopy, phonon density of states from given force constants (8 atoms): 3 s on 4 vCPUs (AMD EPYC).", "phonopy, phonon dispersion from given force constants (8 atoms): 3 s on 4 vCPUs (AMD EPYC).", "Together these used 11 vCPU-hours."]}}